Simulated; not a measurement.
{"property": "core-level binding energies and their shifts (XPS)", "surface": "bare wurtzite ZnO(10-10)", "species": "Hacac (acetylacetone (enol)), after a reaction on the surface. It is split into C5H7O2 (bonded to the surface's Zn) and H (bonded to the surface's O). Within the adsorbate 1 O–H bond opened.", "structure_from": "r²SCAN+rVV10 in our DFT code relaxed it, after a search with a learned potential. That search was for the whole adsorbate and met this product on the way, so other products may lie lower, and the barrier to it wasn't calculated. In that functional it lies at -2.42 eV from the clean slab and the free adsorbate.", "series": ["Core levels of the products of the adsorption of Hacac on the bare nonpolar faces of hexagonal semiconductors, changing the compound", "Core levels of the products of the adsorption of Hacac on bare oxides, changing the oxide", "Core levels of the products of the adsorption of Hacac on wurtzite ZnO(10-10), changing how the surface is ended"], "slab": "The slab was cut from the bulk crystal, with 4 bilayers, of which the lowest 2 are held. Its back is bare and relaxed. Here its cell has 64 Zn, 66 O, 5 C and 8 H in all, on 1.34 nm², which makes 0.75 of the added species per nm².", "definition": "A binding energy is the energy that takes one electron out of that atom's core shell, with the other electrons relaxed and the nuclei held, as in the main line of an X-ray photoelectron spectrum (XPS). It counts from the clean face's vacuum level, with the substrate's own lines held where they are on the clean face, as spectra are aligned in practice. A measured spectrum counts from the sample's Fermi level, and so lies several eV lower, so it's the distances between the lines here, the substrate's included, that compare with one. A shift is this line less the other, so that a positive one is a higher binding energy. Its initial-state part is the change in the depth of the shell's Kohn–Sham level without a hole, and its final-state part is the rest, which is negative where the hole is better screened. Satellites, multiplets and vibrations are left out.", "method": "Plane-wave PAW DFT in VASP 6.6.1, in r²SCAN, HSE06 and PBEsol, all on that one structure, with a cutoff of 450 eV, real-space projectors, Gaussian smearing of 0.05 eV, the Γ point, and the Coulomb kernel cut off across the vacuum. The PAW files are Zn, O, C and H. Each energy is the difference of two self-consistent total energies, with and without the hole (ΔSCF). The hole is spherical and has no spin, and the rest of the core is frozen. The runs have no spin. The electron leaves the slab. Our own classical correction turns the thin slab, with a hole in every cell, into a thick solid with one hole. It treats the hole as a charge in a layered dielectric (after Komsa and Pasquarello, Phys. Rev. Lett. 110, 095505, 2013), whose permittivity is the slab's own answer to a field in r²SCAN. With a hole the bands' fillings are held, with few or no empty bands, so VASP's warnings of too few bands and of their order are expected. The energy is minimised until a step gains under 3 meV, or for at most 16 steps (twice, if those still gain over 30), in PBEsol from the ground state's orbitals, and then in each other functional from the last one's. That aims at the state which grows out of the ground state, though where the hole pulls an empty level down, electrons can drift into it. Charges are Bader's, from critic2, and count the hole's own. They're only a rough guide to a shift, since a hole makes its atom's basin swell, and the border between two atoms of one element moves easily. So a species' gain of Bader electrons overstates what the hole draws from the slab, most of all where its atom is bonded to the surface. A bond here is a distance within about 0.4 Å of the sum of two covalent radii.", "scale": "The calculation gives only differences, so each functional is made to match one measured line of each element, which no shift depends on: O 1s at 539.9 eV in H2O gas (as given by Ozaki et al., 2016); C 1s at 290.84 eV in CH4 gas (as given by Wang and Chong, 2025); Zn 2p3/2 at 1021.8 eV from the Fermi level in zinc (as given by the X-Ray Data Booklet), with HSE06 made to match r²SCAN on ZnMe2 gas instead. ", "known_errors": "Our lab check was on OH, water and small molecules on oxides, half of them on TiO₂. r²SCAN missed 14 measured shifts between two lines of one element in one sample by 0.30 eV on average, or 11% of their mean size (HSE06 by 0.31 eV and PBEsol by 0.29 eV), and by 1.1 at most, and had the right sign in 14 of the 14 of 0.2 eV or more. It missed 4 distances between lines of unlike elements by 0.34 eV on average, or 0.16% (HSE06 by 0.26 eV and PBEsol by 0.53 eV), and by 0.5 at most. That met our own marks. The scale of Zn is set in a metallic crystal, and carries over to other materials less well. On such scales r²SCAN's binding energies of gases were off from measurements by -0.1 to +0.1 eV for Sn, -1.2 to -0.3 eV for Ti, -1.1 to -0.3 eV for Cr, +0.3 to +0.4 eV for Fe and +0.2 to +0.9 eV for Co (at most 0.3%), and no other element was tested. A distance between such a line and another element's has that error too, and shifts between like compounds should be surer. On the molecules by which we chose the PAW files, r²SCAN's shifts differed on average from those of all-electron PySCF, whose whole core relaxes, by 0.03 eV for O (2%; 8 molecules; 0.05 eV in the final-state part alone), 0.05 eV for C (1%; 10 molecules; 0.03 eV in the final-state part alone) and 0.14 eV for Zn (6%; 3 molecules; 0.29 eV in the final-state part alone). In tests on a few insulators and semiconductors, a line moved by 0.03 eV on average and 0.16 at most with the holes twice as far apart, at the same coverage (21 holes, in PBEsol); by 0.03 eV on average and 0.10 at most with a thicker slab (9 holes, in PBEsol); by 0.01 eV on average and 0.08 at most with a finer k-mesh (15 holes, in PBEsol); by 0.03 eV on average and 0.13 at most with a cutoff of 600 eV and exact projectors (9 holes, in r²SCAN). Between our thin slabs of one compound, the distance of the substrate's own lines from each other varies by up to about 0.4 eV (0.7 in SrTiO₃). No shift of a surface species from a free molecule was checked against measurements, and such a one also has the error of the face's vacuum level. The lines are for this coverage, and include the field of the species in the other cells. In three PBEsol tests outside metals, a quarter of the coverage moved a line by 0.14 to 0.37 eV, or 14 to 27% of the species' change to the vacuum level. A line also depends on its structure: bonds 0.02 Å shorter moved one molecule's Hf 4f by 0.22 eV.", "substrate": {"about": "Its own lines are of a hole on one atom near the clean slab's middle, which is only 5 Å under its outermost atoms, moved by their initial-state shifts to the mean of that element's atoms there.", "binding_energy_eV": {"Zn 2p3/2": {"r²SCAN": 1026.1, "HSE06": 1026.16, "PBEsol": 1026.03}, "O 1s": {"r²SCAN": 535.47, "HSE06": 535.37, "PBEsol": 535.62}}, "electronic_permittivity_in_the_slab's_middle_in_r²SCAN": 4.5, "change_of_the_vacuum_level_from_the_clean_face's_in_r²SCAN_eV": -0.77}, "lines": [{"line": "O 1s", "atom": "O1", "which_is": "O in C5H7O2, bonded to C, and to Zn of the surface", "atoms_like_it_with_itself": 2, "bond_lengths_ang": {"C": [1.28], "surface Zn": [2.08]}, "height_over_the_clean_face's_outermost_heavy_atom_ang": 1.5, "binding_energy_eV": {"r²SCAN": 536.89, "HSE06": 536.84, "PBEsol": 536.92}, "shifts": [{"from": "the substrate's own line", "eV": {"r²SCAN": 1.42, "HSE06": 1.47, "PBEsol": 1.31}, "initial-state_part_in_r²SCAN_eV": 0.7, "final-state_part_in_r²SCAN_eV": 0.72}, {"from": "free Hacac's O bonded to C", "eV": {"r²SCAN": -0.32, "HSE06": -0.34, "PBEsol": -0.41}, "initial-state_part_in_r²SCAN_eV": 1.25, "final-state_part_in_r²SCAN_eV": -1.57}], "in_r²SCAN": {"bader_charge_without_and_with_the_hole_e": [-1.23, -0.75], "species'_gain_of_bader_electrons_with_the_hole": 0.2, "correction_for_the_hole's_images_already_included_eV": 2.71}}, {"line": "C 1s", "atom": "C2", "which_is": "C in C5H7O2, bonded to O and 2 C", "atoms_like_it_with_itself": 2, "bond_lengths_ang": {"O": [1.28], "C": [1.4, 1.49]}, "height_over_the_clean_face's_outermost_heavy_atom_ang": 2.5, "doubt": "Its energy was slow to settle, probably as electrons drifted into a level that the hole pulls down. So every functional's value may include some or all of that transfer, and a measured line may be split, or lie higher. ", "binding_energy_eV": {"r²SCAN": 292.0, "HSE06": 292.29, "PBEsol": 291.89}, "shifts": [{"from": "free Hacac's C bonded to O and 2 C (the mean of 2 such atoms, at 292.87 eV in r²SCAN)", "eV": {"r²SCAN": -0.87, "HSE06": -0.75, "PBEsol": -0.96}, "initial-state_part_in_r²SCAN_eV": 0.7, "final-state_part_in_r²SCAN_eV": -1.57}], "in_r²SCAN": {"bader_charge_without_and_with_the_hole_e": [0.78, -0.4], "species'_gain_of_bader_electrons_with_the_hole": 0.28, "correction_for_the_hole's_images_already_included_eV": 2.75}}, {"line": "C 1s", "atom": "C3", "which_is": "C in C5H7O2, bonded to H and 2 C", "atoms_like_it_with_itself": 1, "bond_lengths_ang": {"H": [1.08], "C": [1.4, 1.4]}, "height_over_the_clean_face's_outermost_heavy_atom_ang": 3.0, "binding_energy_eV": {"r²SCAN": 289.41, "HSE06": 289.45, "PBEsol": 289.44}, "shifts": [{"from": "free Hacac's C bonded to H and 2 C", "eV": {"r²SCAN": -0.73, "HSE06": -0.71, "PBEsol": -0.8}, "initial-state_part_in_r²SCAN_eV": 0.56, "final-state_part_in_r²SCAN_eV": -1.29}], "in_r²SCAN": {"bader_charge_without_and_with_the_hole_e": [-0.09, -1.23], "species'_gain_of_bader_electrons_with_the_hole": 0.18, "correction_for_the_hole's_images_already_included_eV": 2.83}}, {"line": "C 1s", "atom": "C4", "which_is": "C in C5H7O2, bonded to 3 H and C", "atoms_like_it_with_itself": 2, "bond_lengths_ang": {"H": [1.09, 1.09, 1.1], "C": [1.49]}, "height_over_the_clean_face's_outermost_heavy_atom_ang": 3.0, "binding_energy_eV": {"r²SCAN": 290.27, "HSE06": 290.36, "PBEsol": 290.18}, "shifts": [{"from": "free Hacac's C bonded to 3 H and C (the mean of 2 such atoms, at 291.05 eV in r²SCAN, which lie from 290.88 to 291.21)", "eV": {"r²SCAN": -0.78, "HSE06": -0.73, "PBEsol": -0.86}, "initial-state_part_in_r²SCAN_eV": 0.41, "final-state_part_in_r²SCAN_eV": -1.19}], "in_r²SCAN": {"bader_charge_without_and_with_the_hole_e": [-0.03, -1.13], "species'_gain_of_bader_electrons_with_the_hole": 0.14, "correction_for_the_hole's_images_already_included_eV": 2.89}}, {"line": "Zn 2p3/2", "atom": "Zn5", "which_is": "surface Zn bonded to 3 O, and to 2 O of the species", "atoms_like_it_with_itself": 1, "bond_lengths_ang": {"O": [1.97, 1.97, 2.08], "species O": [2.08, 2.08]}, "height_over_the_clean_face's_outermost_heavy_atom_ang": 0.0, "binding_energy_eV": {"r²SCAN": 1026.47, "HSE06": 1026.54, "PBEsol": 1026.36}, "shifts": [{"from": "the substrate's own line", "eV": {"r²SCAN": 0.37, "HSE06": 0.38, "PBEsol": 0.33}, "initial-state_part_in_r²SCAN_eV": 0.06, "final-state_part_in_r²SCAN_eV": 0.31}], "in_r²SCAN": {"bader_charge_without_and_with_the_hole_e": [1.35, 1.95], "correction_for_the_hole's_images_already_included_eV": 2.5}}, {"line": "O 1s", "atom": "O6", "which_is": "surface O bonded to H and 3 Zn", "atoms_like_it_with_itself": 1, "bond_lengths_ang": {"H": [0.96], "Zn": [2.02, 2.02, 2.08]}, "height_over_the_clean_face's_outermost_heavy_atom_ang": -0.1, "binding_energy_eV": {"r²SCAN": 537.54, "HSE06": 537.5, "PBEsol": 537.51}, "shifts": [{"from": "the substrate's own line", "eV": {"r²SCAN": 2.07, "HSE06": 2.13, "PBEsol": 1.89}, "initial-state_part_in_r²SCAN_eV": 0.96, "final-state_part_in_r²SCAN_eV": 1.11}], "in_r²SCAN": {"bader_charge_without_and_with_the_hole_e": [-1.29, -0.84], "correction_for_the_hole's_images_already_included_eV": 2.45}}], "agreement_of_the_functionals": {"shifts_whose_sign_they_agree_on": 7, "shifts_whose_sign_they_disagree_on": 0, "their_mean_span": "0.14 eV, or 15% of the shifts' mean size"}, "clean_face's_top_atoms'_binding_energies_in_r²SCAN_eV": ["O bonded to 3 Zn, 0.0 Å deep: 534.74", "Zn bonded to 3 O, 0.3 Å deep: 1026.92", "Zn bonded to 4 O, 0.8 Å deep: 1025.75", "O bonded to 4 Zn, 1.0 Å deep: 535.83"], "structure": {"about": "In Å, with z along the outward normal. The atoms with lines are numbered, and the rest of the species and the slab's nearest atoms follow.", "cell_ang": [[12.903, 0.0, 0.0], [0.0, 10.392, 0.0], [0.0, 0.0, 24.0]], "atoms": ["O1 0.00 0.00 0.00", "C2 0.18 -0.83 0.97", "C3 1.44 -1.19 1.47", "C4 -1.06 -1.46 1.52", "Zn5 1.44 0.16 -1.50", "O6 1.44 2.23 -1.56", "C 3.93 -1.45 1.52", "C 2.69 -0.82 0.97", "O 2.87 0.00 0.00", "H 4.67 -0.67 1.74", "H 4.35 -2.09 0.74", "H 3.75 -2.04 2.41", "H 1.44 -1.90 2.28", "H -1.48 -2.10 0.73", "H -0.87 -2.05 2.41", "H -1.80 -0.68 1.74", "H 1.44 2.46 -0.62", "O -0.14 -0.32 -2.59", "O 3.01 -0.32 -2.59", "Zn -0.27 2.86 -2.44", "Zn 3.14 2.86 -2.44", "Zn 4.50 0.38 -1.55", "Zn -1.63 0.38 -1.55", "O 4.64 -2.92 -1.49", "O -1.77 -2.92 -1.49", "O 1.44 -2.86 -1.55", "Zn -0.19 -2.26 -2.39", "Zn 3.06 -2.26 -2.39", "O -0.16 -5.56 -2.47", "O 3.03 -5.56 -2.47", "O -0.17 2.27 -4.31", "O 3.04 2.27 -4.31", "O 4.63 2.26 -1.46", "O -1.76 2.26 -1.46", "Zn -0.17 0.30 -4.41", "Zn 3.04 0.30 -4.41", "Zn 1.44 -4.66 -1.92", "Zn -3.39 -2.28 -2.30"]}, "run_times": ["the ground state of a slab in VASP, in PBEsol and then r²SCAN and then HSE06, with its answer to a field (143 atoms): 3,286 s on 16 vCPUs (Intel Xeon).", "a core hole of a slab in VASP, in PBEsol and then r²SCAN and then HSE06, 6 runs (143 atoms): 2,679 to 3,134 s each on 16 vCPUs (AMD EPYC, Intel Xeon)."]}